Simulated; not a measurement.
{"material": "amorphous As₁₈Ge₁₄Ga₆Se₆₂", "nominal_atomic_percent": {"As": 18.0, "Ga": 6.0, "Ge": 14.0, "Se": 62.0}, "how_its_cells_were_made": "A learned potential (a NEP) cooled 6 melts of about 100 atoms (starting temperature 1200 K) at 0.7 K/ps, under 0.3 GPa, and another, PET-MAD, annealed them. VASP, in r²SCAN+rVV10 without spin, then relaxed each glass's atoms and volume at 0 K. The melts were cooled under a load, which was chosen to bring six trial glasses near their measured densities. So fast a quench leaves more disorder than a real glass has, and the composition may really crystallise or unmix.", "cell": "Number 3 of 6. One cell's values scatter about the glass's.", "atoms_in_the_cell": {"As": 18, "Ga": 6, "Ge": 14, "Se": 62}, "structure": {"method": "A learned potential's quench, last relaxed in r²SCAN+rVV10 by our DFT code.", "cubic_cell_side_angstrom": 14.333, "positions_angstrom": {"As": [[6.08, 8.0, 5.86], [0.12, 11.65, 8.83], [1.56, 5.06, 6.96], [0.49, 4.12, 3.28], [1.55, 6.88, 8.63], [10.15, 0.06, 8.95], [2.23, 0.12, 2.62], [10.78, 4.07, 11.97], [7.63, 2.28, 7.14], [10.48, 13.23, 2.79], [7.5, 5.74, 8.63], [2.68, 2.0, 12.57], [5.43, 6.18, 12.59], [12.87, 12.58, 2.94], [4.17, 9.01, 7.11], [0.18, 3.64, 10.95], [6.35, 11.8, 7.15], [13.23, 6.53, 5.6]], "Ga": [[5.4, 7.71, 2.12], [2.11, 10.45, 11.49], [6.43, 4.26, 3.01], [12.85, 11.15, 12.12], [1.13, 12.32, 0.21], [4.02, 9.67, 0.01]], "Ge": [[11.08, 10.84, 8.62], [11.07, 7.37, 3.01], [7.38, 1.67, 1.56], [0.48, 13.02, 5.63], [9.29, 11.27, 11.74], [4.75, 10.66, 3.49], [0.31, 8.7, 14.02], [3.42, 2.97, 3.88], [3.56, 14.06, 7.72], [12.53, 5.73, 0.03], [10.76, 9.93, 4.77], [8.31, 13.29, 0.2], [8.28, 7.47, 11.75], [5.18, 1.57, 9.67]], "Se": [[9.16, 8.43, 3.89], [3.78, 8.42, 3.75], [2.03, 4.65, 9.44], [12.43, 5.92, 12.01], [8.57, 4.51, 6.88], [11.68, 5.39, 4.18], [5.51, 10.25, 8.7], [4.43, 13.64, 9.9], [11.76, 12.98, 7.85], [10.94, 3.56, 9.61], [9.65, 0.98, 6.79], [12.35, 3.38, 0.56], [3.95, 7.08, 8.5], [4.22, 2.0, 7.53], [8.88, 10.83, 9.44], [0.14, 6.69, 0.96], [9.61, 9.15, 12.82], [7.79, 7.85, 7.58], [10.98, 9.12, 7.01], [9.8, 11.67, 1.12], [3.22, 13.36, 0.73], [9.98, 12.15, 4.87], [4.71, 2.91, 11.54], [12.37, 2.39, 12.74], [6.89, 10.21, 5.26], [12.62, 9.16, 3.43], [2.44, 3.86, 1.89], [6.03, 10.01, 1.37], [0.65, 12.34, 12.13], [13.59, 13.65, 0.94], [7.67, 5.8, 13.33], [12.61, 9.84, 14.09], [12.06, 1.49, 9.58], [13.52, 4.69, 7.15], [1.18, 8.27, 11.9], [8.19, 2.68, 3.53], [1.32, 2.6, 4.96], [9.49, 6.45, 9.95], [1.03, 6.26, 4.41], [11.1, 12.76, 11.98], [10.52, 6.72, 0.82], [13.12, 14.32, 4.61], [4.0, 7.19, 0.12], [7.38, 12.44, 12.52], [1.74, 10.06, 1.08], [6.07, 8.0, 11.14], [2.2, 10.61, 9.11], [1.17, 14.3, 7.53], [7.5, 2.13, 9.56], [6.62, 13.74, 1.78], [4.31, 0.81, 3.69], [9.12, 1.19, 14.31], [1.48, 4.11, 12.91], [7.29, 6.41, 2.52], [1.9, 12.36, 3.86], [1.29, 1.49, 10.67], [12.85, 9.85, 9.97], [5.7, 3.22, 0.92], [4.85, 4.52, 4.84], [4.3, 12.51, 6.07], [14.18, 10.9, 6.52], [4.22, 10.93, 12.4]]}}, "density": {"method": "The volume that VASP's r²SCAN+rVV10 gave after the learned potential's quench.", "known_error": "It was about 4% under the measured density in 32 chalcogenide glasses and films.", "g_per_cm3": 4.33}, "thermal_conductivity": {"method": "Calculated by the harmonic theory of Allen and Feldman, in r²SCAN+rVV10 without spin, by our plane-wave PAW DFT code. That relaxed the cell's atoms again at its volume, to 0.003 eV/Å, and found its force constants by perturbation theory, at 420 eV and Γ. They were interpolated to 4×4×4 wavevectors, with the long-ranged forces of the Born charges. A mode's diffusivity sums its couplings to the others by the heat flux, and we gave that sum's delta function a Gaussian's standard deviation of 0.41 meV, which is four spacings of the lower half of the modes. The modes have Bose–Einstein statistics, and the structure is frozen at every temperature. Anharmonicity, the long free paths of sound waves, any electrons' heat and a film's interfaces are left out.", "known_error": "It usually reads low, and it failed its check on changes. For about 35 chalcogenide glasses and films at room temperature, it gave a median of about 0.75 of the measured value, and 0.6 to 1.15 for eight in ten. Most bulk selenides read about 0.7, as did Ge₂Sb₂Te₅, the best-measured film, while one laboratory's films and two Te-rich glasses mostly read high. It followed the changes among bulk Ge–Ga–Se glasses, but among like tellurides it did worse than assuming none. Other temperatures are unchecked, and many such glasses soften or crystallise below 600 K.", "at_300_k_w_per_m_k": 0.163, "along_x_y_and_z_at_300_k_w_per_m_k": [0.161, 0.154, 0.174], "by_temperature_w_per_m_k": {"100 K": 0.143, "150 K": 0.154, "200 K": 0.159, "250 K": 0.161, "300 K": 0.163, "400 K": 0.164, "500 K": 0.165, "600 K": 0.166}}, "dielectric_response": {"method": "Perturbation theory in r²SCAN+rVV10 by our DFT code, on one shifted k-point, with the ions' part from the harmonic modes at Γ. One soft mode can dominate that part in a cell.", "known_error": "These weren't checked against measurements, and defect levels in a quenched cell's gap can inflate them. In 99 chalcogenide cells the electronic constant was a median 6% above that of a method in VASP, and the static one 9%.", "electronic_dielectric_constant": 6.86, "static_dielectric_constant": 10.7, "mean_born_charges_e": {"As": 1.69, "Ga": 2.34, "Ge": 2.46, "Se": -1.27}}, "run_times": ["r²SCAN+rVV10 relaxation, perturbation theory with a field and Allen–Feldman sums in our DFT code (100 atoms): 3,564 s on 16 vCPUs (AMD EPYC)."]}